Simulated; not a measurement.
{"formula": "CoF2", "space_group": "Pbcn", "property": "band gap and magnetic moments under pressure", "method": {"name": "r²SCAN+U (U = 2.3 eV on Co), from cells of slightly less and more volume with the shape and atoms relaxed, at 0 K", "program": "dft", "known_error": "In our tests of r²SCAN on nine mostly stiff crystals without moments, the gap's dE/d ln V was on average 1.0 eV from the measured one and its dE/dP 7 meV per GPa, though a soft crystal's error per GPa can be many times that, and those tests say nothing of a magnet's slopes."}, "notes": ["The remaining notes are on the crystal's structure and ground state.", "In our tests on five chlorides and bromides, the gap in r²SCAN with a U was up to 1.5 eV too narrow. We have tested no fluoride, whose gap may be several eV too narrow.", "r²SCAN+U can choose the wrong magnetic order, or give one to a crystal that really has none."], "caution": "The crystal's structure or ground state is in some doubt; see the notes after the results.", "values": {"gap_slope_with_pressure_meV_per_GPa": -16.5, "gap_slope_with_log_volume_eV": 1.72, "least_direct_gap_slope_with_log_volume_eV": 1.38, "log_moment_slope_with_log_volume": 0.04, "hydrostatic_bulk_modulus_GPa": 104}, "measured": ["Measured on CoF2 (P42/mnm): bulk modulus 102 GPa.", "Measured on CoF2 (P42/mnm): bulk modulus 104 GPa (at room temperature, by x-ray diffraction under pressure)."], "structure": {"cell": {"a": 4.527, "b": 5.775, "c": 5.301}, "sites": [["Co", "4c", 0, 0.1446, 0.25], ["F", "8d", 0.2316, 0.1199, 0.5829]], "relaxed_in": "r²SCAN+U (U = 2.3 eV on Co)", "starting_structure": "a calculated one from the Alexandria database"}, "ground_state": {"method": "r²SCAN+U", "program": "dft", "energy_above_hull_meV_per_atom": 14, "band_gap_eV": 3.8, "magnetic_order": "antiferromagnetic"}, "notes_on_the_results": {"notes": ["With 2% less and more volume (steps of 0.02 in ln V), and the shape and atoms relaxed, in the same magnetic order, the pressure changes by +2.16 and −2.00 GPa, which is a bulk modulus of 104 GPa. Each 1% of volume changes a by 0.63%, b by 0.18% and c by 0.19%.", "The r²SCAN+U gap changes by −35 meV when squeezed and by +34 meV when stretched, so dE/d ln V is 1.72 eV and dE/dP is −16.5 meV per GPa.", "The least direct gap changes by −28 meV when squeezed and by +27 meV when stretched, so its dE/d ln V is 1.38 eV and its dE/dP is −13.2 meV per GPa.", "The integral of the spin density's size, which is 0.97 μB per atom, changes by −0.09% when squeezed and by +0.09% when stretched, so d ln m/d ln V is 0.04.", "The remaining notes are on the crystal's structure and ground state.", "The crystal lies 14 meV per atom above another structure of this formula, a measured one (COD 2103614) in space group P4_2/mnm."]}, "run_times": {"this_property": ["r²SCAN+U relaxation in a fixed cell, 6 runs (12 atoms, 256 k-points, spin-polarised): from 16 s (1 step) to 52 s (4 steps) on 16 vCPUs (Intel Xeon), summing to 3.3 min.", "r²SCAN+U single point with band energies, 3 runs (12 atoms, 256 k-points, spin-polarised): from 11 s (bands at 92 k-points) to 15 s (bands at 50 k-points) on 16 vCPUs, summing to 41 s.", "Together these used 63 vCPU-minutes."]}}